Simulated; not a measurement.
{"formula": "Ni2P", "space_group": "P-62m", "property": "relaxed structure and ground state", "method": {"name": "r²SCAN", "program": "dft", "in_general": "The crystal is relaxed with density functional theory in a plane-wave PAW code, using r²SCAN, a meta-GGA functional, with spin. DFT starts from a learned potential's guess (PET-MAD or PET-OMat) where that lies near the starting structure, and from the starting structure too where the guess goes far. A few collinear magnetic orders are tried wherever a moment survives, and the relaxation keeps the starting symmetry unless such an order lowers it. All this is at 0 K, for perfectly ordered crystals, without zero-point energy, spin–orbit coupling, a Hubbard U or long-range dispersion forces."}, "structure": {"cell": {"a": 5.809, "c": 3.353}, "sites": [["Ni", "3f", 0.4009, 0, 0], ["Ni", "3g", 0.7412, 0, 0.5], ["P", "1a", 0, 0, 0], ["P", "2d", "1/3", "2/3", 0.5]], "relaxed_in": "r²SCAN", "starting_structure": "a measured one from the Crystallography Open Database", "before_relaxation": {"space_group": "P-62m", "cell": {"a": 5.859, "c": 3.382}, "sites": [["Ni", "3f", 0.4043, 0, 0], ["Ni", "3g", 0.7425, 0, 0.5], ["P", "1a", 0, 0, 0], ["P", "2d", "1/3", "2/3", 0.5]]}}, "values": {"volume_Å3_per_atom": 10.89, "density_g_per_cm3": 7.54, "formation_energy_eV_per_atom": -0.491, "cohesive_energy_eV_per_atom": 4.72, "band_gap_eV": 0.0, "magnetic_order": "none"}, "measured": ["Measured at an unlisted temperature: a = 5.859 Å and c = 3.382 Å (Arkiv foer Kemi 23, 335, 1965; COD 1537576). The relaxed volume is 2.5% smaller. In the measured cell, the relaxed fractional coordinates put every atom within 0.02 Å of its measured place."], "notes_on_the_results": {"notes": ["Relaxed Ni₂P: space group P-62m, 9 atoms in the primitive cell, 10.89 Å³ per atom, 7.54 g/cm³", "Neighbours: Ni1 has 5 P (1 at 2.33 and 4 at 2.44 Å) and 6 Ni (2 at 2.59 and 4 at 2.64 Å). Ni2 has 4 P (2 at 2.19 and 2 at 2.25 Å) and 8 Ni (2 at 2.59, 2 at 2.60 and 4 at 2.64 Å) [NiP₄ tetrahedron, angles 96 to 115°]. P1 has 9 Ni (6 at 2.25 and 3 at 2.33 Å) [PNi₉ tricapped trigonal prism]. P2 has 9 Ni (3 at 2.19 and 6 at 2.44 Å) [PNi₉ tricapped trigonal prism].", "Formation energy: −0.491 eV per atom, from ferromagnetic fcc Ni (space group Fm-3m) and black P (space group Cmce; measured enthalpies usually start from red P or else from white P, which lies higher).", "Cohesive energy: 4.72 eV per atom, from free atoms. The elements' own are Ni 4.65, P 3.39. The calculated values leave out spin–orbit coupling, which lowers the cohesive energy of this crystal by 0.06 eV per atom, to 4.66. That estimate has only the changes in the elements' own cohesive energies.", "Magnetism: no moments. No lower state came from starting with parallel or opposed spins.", "Band gap (r²SCAN): none, so it is a metal. The density of states at the Fermi level, averaged over about 0.1 eV, is 0.64 per eV per atom."]}, "run_times": {"this_calculation": ["r²SCAN single point, 10 runs (9 atoms): from 6 s (396 k-points, light settings) to 27 s (396 k-points, spin-polarised, light settings) on 4 vCPUs, summing to 2.5 min.", "r²SCAN single point, 2 runs (18 atoms, spin-polarised, light settings): 10 s (198 k-points) and 26 s (6×6×6 k-mesh) on 16 vCPUs.", "r²SCAN relaxation (9 atoms, 539 k-points, 6 steps): 27 s on 4 vCPUs (Intel Xeon Platinum 8259CL).", "r²SCAN single point with band energies (9 atoms, 588 k-points, bands at 209 k-points): 15 s on 4 vCPUs (AMD EPYC 9R45).", "Together these used 22 vCPU-minutes."]}}